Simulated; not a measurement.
{"formula": "PHF4", "space_group": "P2_1/c", "property": "vacancy", "of": {"defect": "F vacancy", "site": ["F", "4e", 0.0557, 0.6399, 0.921], "charge": 0}, "method": {"name": "r²SCAN+rVV10 supercell, relaxed in a fixed cell", "program": "dft", "known_error": "In 25 pure metals the vacancy's energy was 0.3 eV from the measured one on average and up to 1.1 eV off, and five vacancies other than O's in compounds with a gap were 0.2 to 1.1 eV too low; no alloy or metallic compound was checked, and of magnetic compounds only two oxides, whose O vacancies were 0.3 and 0.9 eV too high."}, "notes": ["It is in a supercell of 96 atoms that repeats every 11.3 Å.", "In the compound the chemical potential of F is at most its element's, and wherever it is lower, the vacancy costs less by as much.", "Only the neutral defect was calculated, though in a crystal with a gap a charged one may cost less.", "An element's sites are numbered in the order in which the structure lists them.", "The remaining notes are on the crystal's structure and ground state.", "In a crystal of molecules, the gap in r²SCAN+rVV10 was typically 35 to 45% narrower than by G₀W₀ in our tests."], "values": {"formation_energy_with_its_atom_put_in_its_element_eV": 5.04, "the_same_with_no_atom_moved_eV": 5.27, "element_as": "F₂ molecules", "change_of_net_moment_muB": 1.0}, "structure": {"cell": {"a": 4.447, "b": 7.814, "c": 9.224, "beta": 118.21}, "sites": [["P", "4e", 0.1872, 0.2138, 0.1779], ["H", "4e", 0.3373, 0.1082, 0.1104], ["F", "4e", 0.0557, 0.6399, 0.921], ["F", "4e", 0.1312, 0.5824, 0.383], ["F", "4e", 0.2457, 0.1972, 0.3565], ["F", "4e", 0.5113, 0.1584, 0.7405]], "relaxed_in": "r²SCAN+rVV10", "starting_structure": "a calculated one from the Materials Project"}, "ground_state": {"method": "r²SCAN+rVV10", "program": "dft", "energy_above_hull_meV_per_atom": 24, "magnetic_order": "none"}, "notes_on_the_results": {"notes": ["Of the sites that DFT relaxed, the cheapest is F1.", "Relaxing moves the nearest atom, P, by 0.12 Å inwards. The distances that shorten by 0.4 Å or more, to under 3.6 Å, are 1 F–F from 3.55 to 2.98 Å and 1 F–F from 4.12 to 3.57 Å.", "The crystal's gap in r²SCAN+rVV10 is 8.22 eV, and the vacancy leaves 1.0 electrons in it, about 2.7 eV above the valence band, and 1.0 empty states in it, about 5.4 eV above the valence band, and 1.0 empty states in it, about 7.9 eV above the valence band.", "A learned potential (PET-OMat) gave DFT its first guesses, and found no other low minimum by pushing the atoms around this vacancy. From the undistorted crystal, DFT reached the same energy. Also relaxed: F3, 0.02 eV higher (its largest move is H's 0.28 Å and its highest filled level lies about 2.7 eV above the valence band); F4, 0.20 eV higher (its largest move is H's 0.71 Å and its highest filled level lies about 3.0 eV above the valence band); F2, 0.24 eV higher (its largest move is H's 0.73 Å and its highest filled level lies about 3.0 eV above the valence band)."]}, "run_times": {"this_property": ["The learned potential PET-OMat, relaxations of a supercell with a vacancy (95 atoms, 4 defect positions): 5.7 min on 16 vCPUs (AMD EPYC).", "r²SCAN+rVV10 relaxation in a fixed cell, 15 runs (8 k-points): from 23 s (96 atoms, 5 steps) to 94 s (95 atoms, 16 steps) on 16 vCPUs (AMD EPYC), summing to 15 min.", "r²SCAN+rVV10 single point, 22 runs: from 6 s (24 atoms, 64 k-points) to 79 s (95 atoms, 16 k-points, spin-polarised) on 16 vCPUs, summing to 14 min.", "r²SCAN+rVV10 single point (24 atoms, 32 k-points): 11 s on 4 vCPUs (AMD EPYC).", "Together these used 9.1 vCPU-hours.", "Its runs, timed or not, include those on the perfect crystal, but not any shared ones behind its element's energy."]}}